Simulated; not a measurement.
{"formula": "K2Ni2(SO4)3", "space_group": "P2_13", "property": "altermagnetism and spin splitting", "method": {"name": "r²SCAN+U (U = 2.4 eV on Ni)", "program": "dft", "known_error": "Its classing of a given order agreed with a second analysis for all 137 antiferromagnets in our tests, and r²SCAN overstated the largest splitting by 40% in the one metal that we set against photoemission (Yang et al., arXiv:2405.12575)."}, "notes": ["These values belong to the calculated collinear order, which may well not be the real one, and another order would have others.", "The remaining notes are on the crystal's structure and ground state.", "In our tests on oxides of divalent Mn or Ni, the gap in r²SCAN with a U was mostly too narrow, by up to 1.8 eV.", "r²SCAN+U can choose the wrong magnetic order, or give one to a crystal that really has none."], "caution": "Some of these results are doubtful; see the notes after them.", "values": {"is_altermagnet": true, "largest_spin_moment_within_a_sphere_μB": 1.75, "wave_type": "d", "mean_splitting_in_the_top_1_eV_of_filled_states_eV": 0.005, "mean_splitting_in_the_bottom_1_eV_of_empty_states_eV": 0.0, "largest_splitting_in_those_filled_states_eV": 0.046, "is_clearly_below_other_sorts_of_order": false, "best_other_order_less_best_altermagnet_meV_per_magnetic_atom": 0.0}, "measured": ["Measured: ordered moment 2.44 μB (cubic langbeinite, single crystal, for Ni, 0.7 K, pulsed-field magnetization up to 60 T)."], "structure": {"cell": {"a": 9.853}, "sites": [["K", "4a", 0.0499, 0.0499, 0.0499], ["K", "4a", 0.8151, 0.8151, 0.8151], ["Ni", "4a", 0.3358, 0.3358, 0.3358], ["Ni", "4a", 0.5938, 0.5938, 0.5938], ["S", "12b", 0.0207, 0.2175, 0.3774], ["O", "12b", 0.0049, 0.5547, 0.7562], ["O", "12b", -0.0003, 0.0757, 0.3308], ["O", "12b", 0.0357, 0.8101, 0.2256], ["O", "12b", 0.096, 0.8349, 0.7422]], "relaxed_in": "r²SCAN+U (U = 2.4 eV on Ni)", "starting_structure": "a measured one from the Crystallography Open Database"}, "ground_state": {"method": "r²SCAN+U", "program": "dft", "energy_above_hull_meV_per_atom": 0, "magnetic_order": "antiferromagnetic", "kind_of_order_is_decided_in_this_method": false}, "notes_on_the_results": {"notes": ["In the calculated order, spins are parallel out to 4.40 Å, and opposed in 2/3 of the Ni1–Ni2 pairs at 4.91 Å and in 2/3 of the Ni2–Ni2 pairs at 6.10 Å. An element's sites are numbered as they come in the structure. The real crystal's pattern can be another.", "It is an altermagnet, of d-wave type. No translation or inversion takes one spin's atoms to the other's, but a twofold screw rotation does. So the two spins' bands are split, with a sign that changes across two surfaces through Γ. Of the orders that were searched, the best that isn't an altermagnet lies within 0.5 meV per Ni of it, which is too close to rank. That compares the best order of each sort on the structure and k-points of the search's rougher runs, and so leaves out what each gains by relaxing. An order that alternates from cell to cell is no altermagnet. For each of the 7 distinct ways to double the cell, the one that is most like this order was also run, with no atom moved from this order's own relaxed structure. The lowest of those, which alternates across the (100) planes, lies within 0.5 meV per Ni of it, which is too close to rank. The energy that is given for the best other order counts the lowest of the doubled cells too.", "The splittings leave out spin–orbit coupling, and are between each band and the same band of the other spin at its k-point. A mean splitting is over a mesh of 251 k-points that is skewed to keep off the planes where symmetry allows no splitting. The largest splitting found in the top 1 eV of the filled states is 0.046 eV, between −0.11 and −0.06 eV from the valence top, at a point near k = (0.33, 0.22, 0). Bands are paired in order of energy, which understates a splitting where they cross. Here k is in the reciprocal axes of the conventional cell.", "The remaining notes are on the crystal's structure and ground state.", "The magnetic order is undecided, since the lowest states are too close to rank with confidence."]}, "run_times": {"this_property": ["r²SCAN+U single point with band energies (76 atoms, 54 k-points, bands at 125 k-points, spin-polarised): 4.8 min on 16 vCPUs (AMD EPYC).", "r²SCAN+U single point, 8 runs (spin-polarised): from 72 s (76 atoms, 32 k-points) to 5.5 min (152 atoms, 16 k-points) on 16 vCPUs, summing to 22 min.", "Together these used 7.3 vCPU-hours."]}}